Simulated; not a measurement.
{"formula": "Ba3Si2B6O16", "space_group": "P-1", "property": "point defect", "of": {"defect": "Si on B's site", "site": ["B", "2i", 0.3167, 0.7597, 0.296]}, "method": {"name": "r²SCAN supercell at one k-point, searched from several starting structures in PBEsol, corrected for its size, and set against HSE06's band edges", "program": "VASP 6.6.1, with our DFT code for the band edges and the permittivity, and pydefect 0.10.1 for the correction"}, "notes": ["The remaining notes are on the crystal's structure and ground state.", "The gap in r²SCAN is typically 20 to 30% too narrow, by our tests."], "values": {"host_band_gap_eV": 7.37, "stable_charges": [1, -1, -2, -3], "transition_levels": [{"charges": "+1/-1", "above_valence_band_eV": 5.28, "below_conduction_band_eV": 2.09}, {"charges": "-1/-2", "above_valence_band_eV": 6.75, "below_conduction_band_eV": 0.62}, {"charges": "-2/-3", "above_valence_band_eV": 7.01, "below_conduction_band_eV": 0.36}], "formation_energy_with_fermi_level_at_valence_band_top_eV": {"+1": -3.35, "0": 2.64, "-1": 7.22, "-2": 13.98, "-3": 20.99}, "formation_energy_with_fermi_level_in_mid_gap_eV": 0.34, "growth_for_these_energies": {"favours_the_defect": "most", "chemical_potentials_from_elements_at_0_K_eV": {"Si": -0.37, "B": -0.15}, "in_equilibrium_with": ["solid BaSiO₃ from the Materials Project", "solid BaSi₂B₂O₈ from the Materials Project", "solid BaB₆ from the Materials Project"]}, "opposite_growth": {"chemical_potentials_from_elements_at_0_K_eV": {"Si": -7.38, "B": -5.03}, "in_equilibrium_with": ["O₂ gas at 1000 K and 1 bar", "solid BaB₄O₇ from the Materials Project", "solid BaB₂O₄ from our own calculations"], "adds_to_formation_energy_eV": 2.12}, "unpaired_electrons": {"+1": 0, "-1": 0, "-2": 1, "-3": 0}, "capture_of_a_carrier": {"charge_before": -2, "captures": "hole", "zero_phonon_line_eV": 6.75, "relaxation_energy_eV": 1.09, "mean_phonon_energy_meV": 86, "huang_rhys_factor": 12.6, "classical_barrier_to_nonradiative_capture_eV": 7.35, "emission_peak_if_radiative_eV": 5.66, "emission_width_at_300_K_eV": 0.75}}, "structure": {"cell": {"a": 5.032, "b": 7.572, "c": 8.547, "alpha": 77.17, "beta": 77.73, "gamma": 87.36}, "sites": [["Ba", "1a", 0, 0, 0], ["Ba", "2i", 0.1211, 0.5798, 0.7341], ["Si", "2i", 0.2589, 0.1738, 0.5595], ["B", "2i", 0.3167, 0.7597, 0.296], ["B", "2i", 0.469, 0.3047, 0.9755], ["B", "2i", 0.4787, 0.0916, 0.253], ["O", "2i", 0.0287, 0.7267, 0.3888], ["O", "2i", 0.2003, 0.3242, 0.9943], ["O", "2i", 0.2786, 0.972, 0.6724], ["O", "2i", 0.2847, 0.1783, 0.3665], ["O", "2i", 0.3551, 0.6391, 0.1784], ["O", "2i", 0.3655, 0.9451, 0.2048], ["O", "2i", 0.4041, 0.7715, 0.8954], ["O", "2i", 0.4987, 0.7057, 0.4147]], "relaxed_in": "r²SCAN", "starting_structure": "a measured one from the Crystallography Open Database"}, "ground_state": {"method": "r²SCAN", "program": "our DFT code", "energy_above_hull_meV_per_atom": 0, "magnetic_order": "none"}, "notes_on_the_results": {"notes": ["Charges from +1 to −3 were calculated, in a supercell of 108 atoms whose images lie 10.6 Å apart. There, at one mean-value k-point, away from Γ, VASP relaxed 21 defect structures with PBEsol, and then, with r²SCAN, the best at each charge that the defect held. A relaxation stops, often at its first step in the second functional, once it is predicted to gain under 4 meV more in the first or 8 meV in the second, and that gain is counted. One that runs out of steps may have up to 50 meV left. The size correction (after Kumagai and Oba) uses a static permittivity of 7.6 to 8.7 by axis. Of three sites it is on the one that is lowest at a charge of +1, by 0.30 and 0.97 eV in PBEsol. Its other charges were started only there, and on another site its levels may differ.", "Aligned by the mean electrostatic potential, HSE06's valence-band top lies 0.88 eV below r²SCAN's, and its conduction-band bottom 0.29 eV above r²SCAN's, whose gap is 6.21 eV with the supercell's settings. Unless it is said below, a deep level stays put while those edges move, so its depth changes by that edge's shift.", "The level (+1/−1) takes more than one electron at once (negative U), and there the charge 0 lies 0.70 eV higher.", "At a charge of +1, it has 4 O at 1.61 Å, where B had 4 O at 1.45 to 1.50 Å. At a charge of −1, it has 4 O at 1.70 to 1.76 Å, where B had 4 O at 1.45 to 1.50 Å, and lies 0.4 Å off the site, and one O atom has moved 0.9 Å off its site. At a charge of −2, with one unpaired electron and 49% of the atoms' spin on one Ba, one Si and one O, it has 4 O at 1.74 to 1.78 Å, where B had 4 O at 1.45 to 1.50 Å, and lies 0.5 Å off the site, and one O atom has moved 1.0 Å off its site. At a charge of −3, it has 4 O at 1.65 to 1.78 Å, where B had 4 O at 1.45 to 1.50 Å, and lies 0.5 Å off the site, and 2 O atoms have moved 0.9 to 1.1 Å away from the defect's site.", "At a charge of −2 the defect can capture a hole from the valence-band top, which frees 6.75 eV. The atoms then move, by 2.6 amu^½ Å in mass-weighted distance, and give 1.09 eV to phonons, so the emission peaks at 5.66 eV. Of that relaxation, 0.40 eV is the correction for the cell's size, mostly for the ions' polarisation beyond it. The motion and its forces are only those within the cell. By the forces that set off that motion, the phonons' mean energy is 86 meV, and so the Huang–Rhys factor is 13. That makes the band 0.72 eV wide at half its height in the cold, and 0.75 eV at 300 K. The two states' parabolas cross 7.4 eV up, which is the classical barrier to capture without light. Any error in HSE06's gap passes into these energies. Stiff modes rule the phonons' mean energy, so the Huang–Rhys factor is a lower bound. The hole is taken from its band's edge, though by this method it first traps itself in this crystal, by 1.07 eV, which would lower the zero-phonon line by as much. In our tests in GaN, this method's emission peaks were 0.15 to 0.9 eV too low.", "O₂ is taken as no richer than at 1000 K and 1 bar, and all else is at 0 K. With the Fermi level less than 3.35 eV above the valence-band top, or less than 0.38 eV below the conduction-band bottom, its energy is below zero, so it would form until it had pushed the Fermi level back.", "By this method, the last electron at a charge of −2 and −3 is bound hardly more deeply, if at all, than one that traps itself in the perfect crystal, which gains perhaps 1.58 eV with its self-interaction avoided. So it may belong or pass to the host, and those charges may not be stable. Only the nearest neighbours are listed, so longer bonds may be left out. HSE06 often makes so wide a gap too narrow, by a few tenths of an eV or, in the widest, by over 2 eV, so levels may lie further from one edge or both than is given, and one just inside the true gap may be missed. The edges' error also passes into the formation energies of charged states, and of those with a shallow or localised carrier."], "on_the_method": {"known_error": "This sort of defect wasn't checked systematically, but donors' levels deeper than 0.1 eV were 0.4 eV from measured ones on average, and anion vacancies' 0.6 eV; formation energies were 0.5 eV off for Schottky and Frenkel pairs, nearly all in halides, and a like calculation of neutral oxygen vacancies was 0.8 eV off."}}, "run_times": {"this_property": ["Our DFT code, r²SCAN single point (27 atoms, 36 k-points): 5 s on 16 vCPUs (AMD EPYC).", "Our DFT code, HSE06 single point with band energies (27 atoms, 24 k-points, bands at 3 k-points): 3.8 min on 16 vCPUs (Intel Xeon).", "Our DFT code, r²SCAN single point with band energies (27 atoms, 72 k-points, bands at 4 k-points): 12 s on 16 vCPUs (Intel Xeon).", "Our DFT code, r²SCAN DFPT Γ-point phonons, permittivity and Born charges with their ground state (27 atoms, 36 k-points, further k-points of its own for the field's response): 5 s on one H100 GPU.", "pydefect, finite-size charge corrections, 25 runs: 2 to 3 s each on 4 vCPUs, summing to 52 s.", "Its runs, timed or not, include those on the perfect crystal, and any on an element, but not those behind its hull of competing phases."]}}